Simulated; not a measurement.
{"formula": "ScWN3", "space_group": "P2_1/m", "property": "effective masses", "method": {"name": "r²SCAN without spin–orbit coupling or phonons, as the bare bands' conductivity masses, averaged over each edge's carriers at 300 K", "program": "The DFT code and BoltzTraP2 26.3.1", "known_error": "In our tests against HSE06 with spin–orbit coupling, r²SCAN's mean masses were 8% off for the electrons of 12 semiconductors and 13% off for the holes of nine, which were mostly too light."}, "notes": ["A carrier's mass is the harmonic mean over directions.", "The distance to the next band is the least at one k-point, among the states within 0.1 eV of the edge.", "Coordinates of k are in the reciprocal axes of the conventional cell.", "The remaining notes are on the crystal's structure and ground state.", "The gap in r²SCAN is typically 20 to 30% too narrow, by our tests."], "structure": {"cell": {"a": 5.319, "b": 3.466, "c": 7.907, "beta": 107.91}, "sites": [["Sc", "2e", 0.0291, 0.25, 0.3276], ["W", "2e", 0.4823, 0.25, 0.8165], ["N", "2e", 0.2062, 0.25, 0.606], ["N", "2e", 0.6291, 0.25, 0.1129], ["N", "2e", 0.783, 0.25, 0.759]], "relaxed_in": "r²SCAN", "starting_structure": "a calculated one from the Open Quantum Materials Database"}, "values": {"electron_mass_mₑ": 0.79, "electron_masses_by_direction_mₑ": {"along b": 0.56, "at 16° from the normal to the ab plane": 0.82, "at 16° from a": 1.3}, "electron_density_of_states_mass_mₑ": 0.8, "effective_density_of_conduction_states_at_300_K_per_cm3": 1.8e+19, "conduction_bottom_at": "Γ", "distance_to_the_next_conduction_band_eV": 1.03, "hole_mass_mₑ": 2.4, "hole_masses_by_direction_mₑ": {"at 3° from a": 1.1, "along b": 4.3, "at 3° from the normal to the ab plane": 7.0}, "hole_density_of_states_mass_mₑ": 5.6, "effective_density_of_valence_states_at_300_K_per_cm3": 3.3e+20, "valence_top_at": "near k = (0.48, 0.15, −0.08)", "distance_to_the_next_valence_band_eV": 0.13}, "ground_state": {"method": "r²SCAN", "program": "dft", "energy_above_hull_meV_per_atom": 4, "magnetic_order": "none"}, "run_times": {"this_property": ["r²SCAN single point with band energies, 2 runs (10 atoms, 72 k-points): 6 s (bands at 1 k-point) and 12 s (bands at 105 k-points) on 4 vCPUs (AMD EPYC).", "r²SCAN single point with band energies, 4 runs (10 atoms, 72 k-points): from 8 s (bands at 320 k-points) to 10 s (bands at 265 k-points) on 16 vCPUs (AMD EPYC), summing to 35 s.", "BoltzTraP2, band interpolation and Boltzmann transport (10 atoms, 4 bands, 623 irreducible k-points): 9 s on 4 vCPUs (AMD EPYC).", "Together these used 11 vCPU-minutes."]}}